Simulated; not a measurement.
{"formula": "CaRhF6", "space_group": "R-3", "property": "dielectric response", "method": {"name": "PBEsol+U (U = 3.5 eV on Rh) perturbation theory, at 0 K, in its magnetic order", "program": "dft", "known_error": "In our tests of PBEsol on magnetic insulators, nearly all with a U, the electronic permittivity was typically 17% above the measured one (17 crystals, whose mean errors ran from 5 to 40%), and the static one typically 15% off, mostly too high, and at worst by about 43% (19, many measured at room temperature), but no tested crystal had a moment on a 4d or 5d metal."}, "notes": ["The indices and the reflectance, at normal incidence, hold well below the gap and above the vibrations, and the polarisability is by Clausius and Mossotti's relation. A single permittivity is a mean over directions, and the single index and the reflectance follow from the mean electronic permittivity. The principal indices are listed lowest first, and the birefringence is their spread.", "Tensors have x along a and y in the plane of a and b, and a Born tensor is that of the atom at its site's listed position, with a row for each direction of the field.", "The listed frequencies are harmonic, at Γ and transverse, with each degenerate set given once. Stability away from Γ wasn't calculated.", "The remaining notes are on the crystal's structure and ground state.", "r²SCAN can choose the wrong magnetic order, or give one to a crystal that really has none."], "caution": "Some of these results are doubtful; see the notes after them.", "values": {"static_permittivity": 5.6, "electronic_permittivity": 2.62, "ionic_permittivity": 2.98, "refractive_index": 1.62, "principal_refractive_indices": [1.608, 1.608, 1.64], "birefringence": 0.031, "reflectance_below_the_gap": 0.056, "electronic_polarisability_Å3_per_formula_unit": 10.1, "static_permittivity_tensor": [[5.45, 0, 0], [0, 5.45, 0], [0, 0, 5.9]], "electronic_permittivity_tensor": [[2.59, 0, 0], [0, 2.59, 0], [0, 0, 2.69]], "born_charges_e": [{"site": "Ca", "mean": 2.83, "tensor": [[2.73, 0.5, 0], [-0.5, 2.73, 0], [0, 0, 3.01]]}, {"site": "Rh", "mean": 3.4, "tensor": [[3.36, -0.21, 0], [0.21, 3.36, 0], [0, 0, 3.46]]}, {"site": "F", "mean": -1.04, "tensor": [[-1.05, 0.49, -0.58], [0.58, -0.98, 0.56], [-0.63, 0.52, -1.08]]}], "infrared_active_frequencies_cm-1": [171, 187, 218, 252, 301, 318, 566, 570], "permittivity_that_each_adds": [0.75, 0.55, 0.42, 0.07, 0.19, 0.24, 0.49, 0.26], "other_optical_frequencies_cm-1": [91, 156, 223, 237, 402, 611], "highest_polar_longitudinal_frequency_cm-1": 657}, "structure": {"cell": {"a": 5.253, "c": 14.627}, "sites": [["Ca", "3a", 0, 0, 0], ["Rh", "3b", 0, 0, 0.5], ["F", "18f", -0.0042, 0.2928, 0.4231]], "relaxed_in": "r²SCAN", "starting_structure": "a calculated one from the Materials Project"}, "ground_state": {"method": "r²SCAN", "program": "dft", "energy_above_hull_meV_per_atom": 0, "magnetic_order": "ferromagnetic", "kind_of_order_is_decided_in_this_method": false}, "notes_on_the_results": {"notes": ["Perturbation theory here doesn't take r²SCAN with spin, so the crystal was relaxed again in PBEsol+U, with a U of 3.5 eV on Rh. These results are for that crystal, and the structure that is given is the one from which it began. The new cell is 3.7% larger, and its gap on the k-mesh is 1.07 eV.", "Of the 2.98 that the ions add to the mean permittivity, 0.75 comes from the vibration at 171 cm⁻¹ (kinetic energy 72% F and 27% Ca), 0.55 from that at 187 cm⁻¹ (54% Ca and 45% F) and 0.49 from that at 566 cm⁻¹ (70% F and 30% Rh). The polar vibrations' mean frequency, weighted by what each adds and taken over inverse squares, is 226 cm⁻¹.", "The lowest optical vibration's kinetic energy is 100% F, and the highest one's 100% F.", "With so narrow a gap the electronic permittivity can be far off.", "The structure's symmetry forbids piezoelectricity.", "The remaining notes are on the crystal's structure and ground state.", "Learned potentials relaxed some other structures of this formula and put them higher, and DFT didn't calculate them, so one may still be lower.", "The magnetic order is undecided, since the lowest states are too close to rank with confidence.", "The gap depends on the order: in r²SCAN and on the same k-points, another state, with opposed spins and no net moment, has a gap that is 0.12 eV wider.", "Without a U, the gap in r²SCAN of a compound with moments on an open d shell can be several times too narrow.", "The ground state leaves out spin–orbit coupling, which is strong on Rh, and can change or remove the moments, and with them the order and any gap."]}, "run_times": {"this_property": ["PBEsol+U single point, 5 runs (8 atoms, spin-polarised): from 2 s (50 k-points, light settings) to 11 s (7×7×7 k-mesh) on 4 vCPUs, summing to 25 s.", "PBEsol+U search for the lowest filling of the orbitals, 2 runs (8 atoms, 25 k-points, spin-polarised, light settings): 2 to 11 s each on 4 vCPUs.", "PBEsol+U relaxation (8 atoms, 98 k-points, spin-polarised, 6 steps): 18 s on 4 vCPUs (AMD EPYC).", "PBEsol+U single point with band energies, 2 runs (8 atoms, 7×7×7 k-mesh, spin-polarised): 11 s (bands at 52 k-points) and 12 s (bands at 92 k-points) on 4 vCPUs (AMD EPYC).", "PBEsol+U DFPT Γ-point phonons, permittivity and Born charges with their ground state (8 atoms, 6×6×6 k-mesh, 6×6×6 k-mesh for the field's response in a reduced basis, spin-polarised): 2.9 min on 16 vCPUs (Intel Xeon).", "Together these used 51 vCPU-minutes."]}}